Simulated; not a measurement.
{"formula": "Pu2Al3Ge", "space_group": "R-3m", "property": "magnetic ground state among collinear orders", "method": {"name": "r²SCAN", "program": "dft", "known_error": "On compounds of Ce, Yb and the actinides in our tests, it told rightly whether a magnet has a net moment or is an antiferromagnet in 29 of 41, and gave moments to 30 of 43 that have no magnetic order."}, "notes": ["The moments are spins alone, and a site's is that within a sphere whose radius is about 0.4 of its atom's shortest bond.", "The values with spin–orbit coupling rest on a further run, with no atom moved and the spins started along c. All the others leave it out. A small change in an actinide's spin doesn't show that the coupling matters little.", "A partly filled 5f shell has several states in r²SCAN, and a calculation can end in one that is up to 0.1 eV per atom above the lowest, with another gap and another ranking of the magnetic orders. In our tests, r²SCAN's volumes for metals with moments on plutonium ran from 6% too small to 10% too large.", "The moments on plutonium are the spins alone, without the orbital moment, which opposes the spin and is usually as large or larger. The real moments on plutonium, and their order, may be quite different, and in many such metals they vanish. With five 5f electrons plutonium's real moment is about 1 μB at most, and with six it is zero, so a larger spin here doesn't mean a larger real moment.", "The fillings of the 5f orbitals in these states weren't compared, so some of the difference between them may not be a coupling of the spins.", "DFT can miss strong correlation in the 5f bands of plutonium, so the real states at the Fermi level may be quite different.", "r²SCAN can give a metal moments that are too large, or that the real one lacks, and can choose the wrong order."], "caution": "Some of these results are doubtful; see the notes after them.", "values": {"magnetic_order": "antiferromagnetic", "kind_of_order_is_decided_in_this_method": true, "net_moment_μB_per_formula_unit": 0.0, "site_moments_μB": {"Pu": [5.17, -5.17]}, "with_spin_orbit": {"sizes_of_spin_moments_μB": {"Pu": 4.93}}, "without_it_on_the_same_k_points": {"sizes_of_spin_moments_μB": {"Pu": 5.18}}, "list_of_orders": [{"order": "the ground state's order (spins opposed in 1/3 of the Pu–Pu pairs at 3.36 Å and all at 3.42 Å)", "energy_meV_per_magnetic_atom": -29}, {"order": "parallel spins", "energy_meV_per_magnetic_atom": 0}, {"order": "spins opposed in none of the Pu–Pu pairs at 3.36 Å and all at 3.42 Å", "energy_meV_per_magnetic_atom": 27}, {"order": "spins opposed in 1/3 of the Pu–Pu pairs at 3.36 Å and none at 3.42 Å", "energy_meV_per_magnetic_atom": 48}, {"order": "spins opposed in all of the Pu–Pu pairs at 3.36 Å and all at 3.42 Å", "energy_meV_per_magnetic_atom": 89}]}, "structure": {"cell": {"a": 5.489, "c": 13.632}, "sites": [["Pu", "6c", 0, 0, 0.3767], ["Al", "9d", 0.5, 0, 0.5], ["Ge", "3a", 0, 0, 0]], "relaxed_in": "r²SCAN", "starting_structure": "a calculated one from the Alexandria database"}, "ground_state": {"method": "r²SCAN", "program": "dft", "energy_above_hull_meV_per_atom": 0}, "notes_on_the_results": {"notes": ["By their coarse meshes of k-points, the list's energies can be several meV off.", "Spins are opposed in all of the Pu–Pu pairs at 3.36 Å and in 1/3 at 3.38 Å. The spins form (012) layers 2.0 Å apart, two up and two down.", "This is the lowest state found from eight collinear starts. The list's distances and energies, per Pu, are from rougher runs with fewer k-points, on the structure relaxed from parallel spins. With the two compared states relaxed and with the full k-points, this state lies 32 meV per Pu below parallel spins. The list leaves out further states, from +64 up.", "In its magnetic order, a distortion strains the crystal by up to 0.6% and shifts atoms by up to 0.01 Å, which is averaged out in the structure that is given."]}}